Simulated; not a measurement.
{"formula": "BaCu2Ge2O7", "space_group": "Pnma", "property": "relaxed structure and formation energy", "method": {"name": "r²SCAN", "program": "dft", "known_error": "On oxides and halides in our tests, it missed measured formation enthalpies by 0.07 eV per atom and volumes by 1% on average. Its competing phases and elements may have used any of our builds. Put on one zero, their energies agreed within 0.13 meV per atom in nine of ten, but about one magnetic run in fifty ended in another state."}, "notes": ["The hull is built from a list of measured and predicted phases of these elements, in the same method. Most of those were relaxed by a learned potential and then loosely by DFT, which in a few left the potential's cell as it was.", "In our tests the cohesive energies of 22 transition metals missed by 0.4 eV per atom on average, and a compound carries its elements' errors in proportion.", "A label such as O1 counts that element's sites, in the structure's order.", "The formation energy is relative to bcc Ba, fcc Cu, diamond Ge and O₂ molecules.", "Our list of phases has no other structure of this formula, so none was compared.", "r²SCAN can choose the wrong magnetic order, or give one to a crystal that really has none."], "caution": "Some of these results are doubtful; see the notes after them.", "structure": {"cell": {"a": 7.059, "b": 13.359, "c": 7.07}, "sites": [["Ba", "4c", 0.0198, 0.25, 0.0494], ["Cu", "8d", 0.2178, 0.5047, 0.7946], ["Ge", "8d", 0.0093, 0.1301, 0.5252], ["O", "4c", 0.3978, 0.25, 0.9984], ["O", "8d", 0.0791, 0.1164, 0.7596], ["O", "8d", 0.1779, 0.5469, 0.533], ["O", "8d", 0.1872, 0.1348, 0.3528]], "relaxed_in": "r²SCAN", "before_relaxation": {"source": "a measured one from the Crystallography Open Database", "space_group": "Pnma", "cell": {"a": 7.048, "b": 13.407, "c": 7.028}, "sites": [["Ba", "4c", 0.021, 0.25, 0.0515], ["Cu", "8d", 0.2172, 0.504, 0.798], ["Ge", "8d", 0.0077, 0.1305, 0.529], ["O", "4c", 0.3993, 0.25, 0.9831], ["O", "8d", 0.0563, 0.1143, 0.7643], ["O", "8d", 0.1696, 0.5476, 0.5365], ["O", "8d", 0.1884, 0.1364, 0.3659]]}}, "values": {"formation_energy_eV_per_atom": -1.766, "energy_above_hull_meV_per_atom": 1, "cohesive_energy_eV_per_atom": 4.89, "band_gap_eV": 1.7, "gap_is_direct": false, "least_direct_gap_eV": 1.72, "density_g_per_cm3": 5.2, "volume_Å3_per_atom": 13.89, "magnetic_order": "antiferromagnetic", "kind_of_order_is_decided_in_this_method": true, "net_moment_μB_per_formula_unit": 0.0, "dimensions_of_bonding": 3, "is_polar": false, "nearest_neighbours_Å": {"Ge–O": 1.74, "Cu–O": 1.91, "Ba–O": 2.69}, "neighbours": {"Ba": "8 O (7 at 2.69 to 2.89 and 1 at 3.31 Å) [2 more O at 3.45 Å]", "Cu": "4 O (2 at 1.91, 1 at 1.95 and 1 at 1.96 Å) [CuO₄ square]", "Ge": "4 O at 1.74 to 1.79 Å [GeO₄ tetrahedron, angles 102 to 118°]", "O1": "2 Ge at 1.79 Å (127° apart) and 2 Ba at 2.69 and 3.31 Å", "O2": "1 Ge at 1.74 Å, 1 Cu at 1.91 Å (Ge–O–Cu 111°) and 1 Ba at 2.75 Å", "O3": "1 Ge at 1.77 Å and 2 Cu at 1.95 and 1.96 Å", "O4": "1 Ge at 1.75 Å, 1 Cu at 1.91 Å (Ge–O–Cu 112°) and 2 Ba at 2.89 Å"}, "shortest_distances_of_other_pairs_Å": {"Cu–Ge": 3.01, "Ge–Ge": 3.2, "Cu–Cu": 3.57, "Ba–Ge": 3.73, "Ba–Cu": 3.84}, "lowest_mixture_of_other_formulas": [{"formula": "BaGe4O9", "space_group": "P321", "share_of_atoms": 0.389, "formation_energy_eV_per_atom": -2.097, "structure_is_from": "the Materials Project"}, {"formula": "CuO", "space_group": "C2/c", "share_of_atoms": 0.333, "formation_energy_eV_per_atom": -0.771, "structure_is_from": "the Materials Project"}, {"formula": "BaGeO3", "space_group": "C2/c", "share_of_atoms": 0.278, "formation_energy_eV_per_atom": -2.502, "structure_is_from": "OQMD"}], "energy_above_that_mixture_meV_per_atom": 1}, "measured": ["Measured at an unlisted temperature: a = 7.048 Å, b = 13.407 Å and c = 7.028 Å (Yamada et al., Journal of Solid State Chemistry, 2001; COD 9015070). The relaxed volume is 0.4% larger. In the measured cell, the relaxed fractional coordinates put every atom within 0.17 Å of its measured place.", "The measured magnetic order is antiferromagnetic, canted, with a weak ferromagnetic moment, down to 2 K, by SQUID magnetometry, on a polycrystal (Tsukada et al., arXiv:cond-mat/9902251, 1999).", "The measured Néel temperature is 8.5 K, by SQUID magnetometry, on a polycrystal (Tsukada et al., arXiv:cond-mat/9902251, 1999).", "A real order can be non-collinear, or repeat over a longer distance than any of the few arrangements that are calculated.", "Measured: volume 13.83 Å³/atom (diffraction)."], "notes_on_the_results": {"notes": ["DFT reaches this structure both by itself and after a learned potential has taken the relaxation's first steps. No distortion of lower symmetry was looked for, except any that an order of spins or orbitals brings, so the crystal may be unstable against one.", "Through its 8 O, Ba shares faces with 2 Ba, edges with 2 Ge, and corners with 6 Cu and 6 Ge. Through its 4 O, Cu shares corners with 3 Ba, 2 Cu (Cu–O–Cu 131°) and 4 Ge. Through its 4 O, Ge shares an edge with 1 Ba, and corners with 3 Ba, 4 Cu and 1 Ge (Ge–O–Ge 127°).", "The relaxed crystal is itself among the listed phases, one from the Materials Project, and the Materials Project or the COD lists a sample in its space group.", "The band gap is indirect, from a point near k = (0.34, 0.45, 0.49) to the zone-boundary point k = (0, 0.5, 0.5). The least direct gap lies at a point near k = (0.17, 0.25, 0.5). Here k is in the reciprocal axes of the conventional cell.", "Without a U, the gap in r²SCAN of a compound with moments on an open d shell can be several times too narrow."]}, "run_times": {"relaxation_and_ground_state": ["The learned potential PET-MAD, first guess at the structure, which DFT may not use (48 atoms): 13 s on 4 vCPUs (AMD EPYC).", "r²SCAN single point, 39 runs: from 15 s (48 atoms, 36 k-points, light settings) to 85 s (48 atoms, 36 k-points, spin-polarised, light settings) on 16 vCPUs (AMD EPYC), summing to 35 min.", "r²SCAN relaxation, 3 runs (48 atoms, spin-polarised): from 57 s (18 k-points, 6 steps) to 87 s (36 k-points, 7 steps) on 16 vCPUs (AMD EPYC), summing to 3.4 min.", "r²SCAN single point with band energies, 3 runs (48 atoms, 64 k-points, spin-polarised): from 87 s (bands at 15 k-points) to 1.8 min (bands at 43 k-points) on 16 vCPUs (AMD EPYC), summing to 4.8 min.", "Together these used 11 vCPU-hours."]}}